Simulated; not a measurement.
{"formula": "Ti4In", "space_group": "Immm", "property": "Bader charges", "method": {"name": "r²SCAN, with Bader's analysis of the density", "program": "our DFT code", "known_error": "In our tests on over 100 crystals, our DFT code's and VASP's mean charges of an element differed by 0.01 e in the median, and by about 0.3 e at most, in perchlorates, where our DFT code's match a calculation with all the electrons."}, "notes": ["Sites are numbered by element in the order of the structure's list, and are given only where an element's atoms differ by 0.05 e or more.", "A Bader charge is not an oxidation state: in a salt it's usually smaller, and in an alloy it also counts how the atoms share the space.", "Our own script averages the atoms' charges, and gives any maximum of the density on a bond between two like atoms of a non-metal or metalloid to those atoms.", "Electrons between the atoms, as in an electride, count as an atom's unless the density has a maximum there.", "The remaining notes are on the crystal's structure and ground state.", "r²SCAN can give a metal moments that are too large, or that the real one lacks, and can choose the wrong order."], "structure": {"cell": {"a": 2.978, "b": 4.23, "c": 14.511}, "sites": [["Ti", "4i", 0, 0, 0.2083], ["Ti", "4i", 0, 0, 0.3974], ["In", "2a", 0, 0, 0]], "relaxed_in": "r²SCAN", "starting_structure": "a calculated one from the Alexandria database"}, "values": {"mean_charges_e": {"Ti": 0.32, "In": -1.28}, "charges_of_unlike_sites_e": {"Ti1": 0.25, "Ti2": 0.39}, "mean_basin_volumes_Å3": {"Ti": 16.2, "In": 26.4}}, "ground_state": {"method": "r²SCAN", "program": "our DFT code", "energy_above_hull_meV_per_atom": 46, "magnetic_order": "antiferromagnetic"}, "run_times": {"this_property": ["Our DFT code, r²SCAN single point with Bader charges (10 atoms, 480 k-points, spin-polarised): 40 s on 16 vCPUs (AMD EPYC)."]}}